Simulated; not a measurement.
{"formula": "MoRu3", "space_group": "Pmm2", "property": "orbital make-up of the electronic states", "method": {"name": "r²SCAN, with Löwdin's projections of the states", "program": "our DFT code", "known_error": "In our tests on 61 crystals, our DFT code and VASP agreed within 0.05 eV on a centre and 1 point on a share nine times in ten, but another choice of orbitals often changes a share by 10 to 60% of itself, and typically moves a centre by 0.1 eV, or by 0.3 for an early metal's d and 0.7 for a metal's p."}, "notes": ["Our DFT code projects the states on free atoms' orbitals, made orthogonal by Löwdin's method, and our own script averages over energy, so counts and shares are approximate.", "A shell's centre is the mean energy of the middle 80% of its filled states, over all its element's atoms, and its marks are the means around their 10% and 90% points. Its count includes its share of the bonds, so a formally empty shell has one too.", "Energies are from the Fermi level, and states are counted down to −12 eV, or −17 for Mo 4d. A shell may have gaps between its marks, so its centre is a mean and needn't be a level. Weight in a distant band can pull a mark far out, and the centre too.", "Densities of states are of both spins, and are converged to about 5%, except beside narrow peaks and in dips. Those at the Fermi level are averaged over about 0.1 eV, so beside a steep edge they take in its tail.", "The rest of the states lies in shells that aren't named, such as most elements' outer s, or in no orbital, as between the atoms. Most metals' empty p shells aren't projected on, so their neighbours' counts and shares take in part of that weight."], "caution": "The crystal's structure or ground state is in some doubt; see the notes after the results.", "structure": {"cell": {"a": 2.746, "b": 4.328, "c": 4.708}, "sites": [["Mo", "1a", 0, 0, 0], ["Ru", "1b", 0, 0.5, 0.3373], ["Ru", "1c", 0.5, 0, 0.4903], ["Ru", "1d", 0.5, 0.5, 0.8324]], "relaxed_in": "r²SCAN", "starting_structure": "a calculated one from the Alexandria database"}, "values": {"filled_shells": {"Mo 4d": {"electrons_per_atom": 5.1, "centre_eV": -2.79, "lower_mark_eV": -5.3, "upper_mark_eV": -0.6}, "Ru 4d": {"electrons_per_atom": 7.2, "centre_eV": -2.92, "lower_mark_eV": -5.3, "upper_mark_eV": -0.7}}, "states_at_the_fermi_level_per_eV_per_atom": 0.91, "mean_states_per_eV_per_atom_in_ranges_from_the_fermi_level": {"−1.5 to 0 eV": 1.19, "−0.3 to 0 eV": 0.96, "0 to 0.3 eV": 0.77, "0 to 1.5 eV": 0.75}, "shares_at_the_fermi_level_percent": {"Ru 4d": 72, "Mo 4d": 19, "the rest": 9}, "states_at_the_fermi_level_per_eV_per_atom_of_its_element": {"Mo 4d": 0.71, "Ru 4d": 0.87}}, "ground_state": {"method": "r²SCAN", "program": "our DFT code", "energy_above_hull_meV_per_atom": 36, "magnetic_order": "none"}, "notes_on_the_results": {"notes": ["Within 1.5 eV of the Fermi level the density of states, per eV and atom and averaged over about 0.1 eV, is highest (1.54) at the lower end of that range. Within 1.5 eV of the Fermi level it is lowest (0.64) at +0.55 eV.", "The remaining notes are on the crystal's structure and ground state.", "The crystal lies 36 meV per atom above another structure of this formula, one from the Materials Project in space group P6_3/mmc."]}, "run_times": {"this_property": ["Our DFT code, r²SCAN single point with density of states (4 atoms, 832 k-points, 5,040-point k-mesh for the density of states): 74 s on 4 vCPUs (AMD EPYC)."]}}